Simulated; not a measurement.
{"formula": "Cu3Ag4", "space_group": "I4/mmm", "property": "Bader charges", "method": {"name": "r²SCAN, with Bader's analysis of the density", "program": "our DFT code", "known_error": "In our tests on over 100 crystals, our DFT code's and VASP's mean charges of an element differed by 0.01 e in the median, and by about 0.3 e at most, in perchlorates, where our DFT code's match a calculation with all the electrons."}, "notes": ["Sites are numbered by element in the order of the structure's list, and are given only where an element's atoms differ by 0.05 e or more.", "A Bader charge is not an oxidation state: in a salt it's usually smaller, and in an alloy it also counts how the atoms share the space.", "Our own script averages the atoms' charges, and gives any maximum of the density on a bond between two like atoms of a non-metal or metalloid to those atoms.", "Electrons between the atoms, as in an electride, count as an atom's unless the density has a maximum there.", "The remaining notes are on the crystal's structure and ground state.", "Another structure of this formula, one from OQMD in space group I4/mmm too but with its atoms arranged differently, lies 28 meV per atom below the crystal."], "structure": {"cell": {"a": 2.838, "c": 25.741}, "sites": [["Cu", "2a", 0, 0, 0], ["Cu", "4e", 0, 0, 0.2777], ["Ag", "4e", 0, 0, 0.1523], ["Ag", "4e", 0, 0, 0.4304]], "relaxed_in": "r²SCAN", "starting_structure": "a calculated one from the Open Quantum Materials Database"}, "values": {"mean_charges_e": {"Cu": 0.07, "Ag": -0.05}, "charges_of_unlike_sites_e": {"Cu1": 0.12, "Cu2": 0.05}, "mean_basin_volumes_Å3": {"Cu": 12.3, "Ag": 16.7}}, "ground_state": {"method": "r²SCAN", "program": "our DFT code", "energy_above_hull_meV_per_atom": 82, "magnetic_order": "none"}, "run_times": {"this_property": ["Our DFT code, r²SCAN single point with Bader charges (7 atoms, 900 k-points): 64 s on 4 vCPUs (Intel Xeon)."]}}